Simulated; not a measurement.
{"fragment": "RuCl2(CO)3", "formula": "RuC3O3Cl2", "covered_by": "O*, 16 in the cell, or 10.1 a nm²", "face": "Ru(0001)", "about": "Part of a network of reactions for the thermal atomic layer deposition of Ru on itself. The slab was cut from the crystal at rev-vdW-DF2's lattice (a = 2.711, c = 4.276 Å), and is 6.4 Å thick, with its lowest 50% of atoms held. In rev-vdW-DF2's tests of this slab with Cl, CO and an adatom, a finer k-mesh than the energies' moved an energy of adsorption by up to 0.01 eV (0.5%), a wider cell (where the site was the same) by 0.01 eV (0.6%), and more held layers by 0.07 eV (3.3%), where the percentages are of those energies' mean size.", "method": "Plane-wave PAW DFT in our DFT code. rev-vdW-DF2 made the structures and vibrations, from starts that learned potentials proposed, and r²SCAN+rVV10, optB88-vdW and RPBE are single points on those structures. optB88-vdW is close kin to rev-vdW-DF2, so their agreement shows little. RPBE has no dispersion, so it binds large fragments too weakly, to the slab and to each other. A star marks what is adsorbed. Energies are electronic, with no zero-point energy unless they say so. PET-MAD ran with D3 dispersion. The slab is Ru100, with its lowest 50 atoms held, in a cell of 1.59 nm² by 25 Å, with a dipole correction. Its k-mesh is 2×2 shifted for structures and 3×3 shifted for energies, which are extrapolated from a Gaussian smearing of 0.2 eV. Each energy had a search for lower electronic states. rev-vdW-DF2's also tested for a magnet, and the other methods have spin only where it found one. In a bond or a structure the slab's atoms are marked (s) and the layer's (l), and z is from the slab's highest atom under the layer alone. Atoms count as bonded within 1.22 times the sum of their covalent radii plus 0.1 Å, and hollows of different stacking aren't told apart. Wavenumbers are with the slab held still, so by the reduced mass the stretch of a bond to one of its atoms is too low, by up to about half where that atom is much the lighter. The layer is held still too, so the stretch of a heavy atom's bond to one of its light atoms can be several times too low. The layer's copies are spectators, and whatever the equation names is added to them. Every structure has that same count, which stay whole on the slab but are arranged anew, and its energy is taken against the layer alone, as its own search arranged it, which needn't be the lowest way. What is added can squeeze the spectators into the rest of a small cell, which can cost more than on a wide face at this coverage. Only a metal atom that is added, bare or in a complex, may bond to spectators, and not if one of its ligands is their like. Any other bond to one counts as another species, and so as another step. Whether such a layer would form, or last at a process's temperature, isn't tested here.", "the_layer_alone_in_rev-vdW-DF2": {"copies_by_their_bonds": {"O to 3 Ru": 16}}, "known_errors": ["Against 9 binding energies of H, O and small molecules on Ru, Rh and Ir, derived from measurements, the mean absolute error was 0.33 eV (29% of the mean size) in rev-vdW-DF2, 0.49 (43%) in r²SCAN+rVV10, 0.33 (29%) in optB88-vdW and 0.29 (25%) in RPBE. In rev-vdW-DF2, all of them were too strong. RPBE's error is mostly that of NH₃ and two alkanes, which it binds too weakly or not at all. In rev-vdW-DF2, 7 differences between them of over 0.2 eV (0.61 on average) were 25% off, and 100% had the right sign. So rev-vdW-DF2 missed our pass mark (0.2 eV and 25%, with differences under 50% off and 85% right in sign). Trends between faces are barely tested. No measured case had a halogen, a precursor or a large ligand, or was on Mo or a compound.", "In all 26 whole reactions that were checked against tabulated enthalpies (of metal halides, carbonyls and RuO₄), all four methods put the way from the gaseous precursor to the film too far uphill, by a mean 1.6 to 1.9 eV a molecule (47% to 57% of the mean size). Their spread doesn't show this error, and how it's shared among the steps is unknown.", "That check is of clean faces. Among spectators only two values were checked, water's binding among O on Ru and CO's barrier to burning among O on Rh (with 0.44 of a layer, against the measured 0.5), and the mean absolute error was 0.18 eV (20% of the mean size) in rev-vdW-DF2, 0.33 (37%) in r²SCAN+rVV10, 0.18 (21%) in optB88-vdW and 0.27 (30%) in RPBE. These are too few for a pass.", "A lower arrangement may exist. A fragment that is no step's reactant has seldom had such a start.", "Of 161 random states and tops on covered faces, a search twice as long from another seed found one lower by over 0.1 eV for 29 (18%), by 1.12 eV at most, and only a higher one for 25. It found one for 1 of the 2 that had none.", "In 14 random cases with no spin in the narrower cells, VASP's r²SCAN+rVV10 gave the saddles' heights over their two ends within 0.008 eV of this program's on average (1.0% of their mean size), and 0.04 eV at worst."], "search": "The learned potential PET-MAD relaxed 56 starts, and then 96 changes to the lowest. The starts brought the free molecule down onto the layer or into a hole in it, or took its poses from the clean face, so a lower form may lie behind a barrier. Another learned potential relaxed the lowest again. DFT relaxed 5 of the proposed structures.", "reaction": "RuCl2(CO)3(g) → RuCl2(CO)3*", "its_energy_eV": {"covered": {"rev-vdW-DF2": -2.53, "r²SCAN+rVV10": -3.16, "optB88-vdW": -2.67, "RPBE": -0.54, "range": "2.62 eV, 118% of their mean size (0.63 eV without RPBE)", "signs": "agree"}, "clean": {"rev-vdW-DF2": -4.84, "r²SCAN+rVV10": -5.38, "optB88-vdW": -4.75, "RPBE": -2.7}}, "rise_from_the_clean_face_eV": {"rev-vdW-DF2": 2.31, "r²SCAN+rVV10": 2.22, "optB88-vdW": 2.07, "RPBE": 2.16, "range": "0.24 eV, 11% of their mean size (0.24 eV without RPBE)", "signs": "agree"}, "entrance": "PET-MAD pressed the molecule through the layer onto the slab and lifted it off in several ways, and DFT relaxed only the highest point of the lowest one or two, with the height of its centre held and springs that keep its bonds from stretching far, which can raise it. A point whose layer then moved by over 0.8 Å is passed over, so the easiest way in may be lower. It lay 4.1 Å from the slab, and at -0.06 eV against the free molecule in rev-vdW-DF2. So no clear barrier over the gas was seen, but the potential may hide one further in.", "in_rev-vdW-DF2": {"bonded": "Cl to 1 Ru; Cl to 2 Ru; Ru to a spectator's O", "bonded_on_the_clean_face": "Ru to 3 Ru; C to 1 Ru (×2); Cl to 2 Ru (×2)", "bonds_to_the_slab_Å": {"Cl8–Ru(s)": [2.44], "Cl9–Ru(s)": [2.65, 2.66]}, "own_bonds_Å": {"Ru1–C2": 1.9, "C2–O3": 1.14, "Ru1–C4": 1.92, "C4–O5": 1.14, "Ru1–C6": 1.89, "C6–O7": 1.15, "Ru1–Cl8": 2.43, "Ru1–Cl9": 2.52}, "bader_charge_e": 0.2, "bader_charges_e": {"Ru1": 1.12, "C2": 1.05, "O3": -1.05, "C4": 1.04, "O5": -1.05, "C6": 1.02, "O7": -1.06, "Cl8": -0.43, "Cl9": -0.44}, "work_function_eV": {"the_layer_alone": 6.42, "with_it": 5.37}, "wavenumbers_cm-1": "35 46 49 79 83 92 97 101 120 137 157 162 216 217 284 426 429 439 443 456 477 547 556 592 2043 2052 2109", "to_the_nearest_spectators_Å": ["Ru1–O(l) 2.10", "C4–O(l) 2.97", "Cl8–O(l) 3.16"], "structure_Å": "Ru1 0.00 0.00 3.12; C2 -1.73 0.42 3.78; O3 -2.75 0.69 4.22; C4 0.70 1.68 3.71; O5 1.13 2.64 4.16; C6 0.51 -0.82 4.74; O7 0.81 -1.32 5.73; Cl8 -0.73 -2.17 2.30; Cl9 2.24 -0.70 2.21; Ru(s) -0.63 -2.18 -0.14; Ru(s) 2.04 -2.08 -0.05; Ru(s) 3.34 0.15 -0.06; O(l) -0.56 0.74 1.23; O(l) 0.74 3.27 1.20; O(l) -3.27 -3.66 1.14"}, "notes": ["Some of the clean face's values are from a cell of another width.", "RuCl2(CO)3* is bound differently on the clean face (Ru to 3 Ru; C to 1 Ru (×2); Cl to 2 Ru (×2)), so the two faces' values are of unlike states."], "doubts": ["Some of these results are doubtful; see the notes after them."], "notes_on_the_results": {"doubts": ["In rev-vdW-DF2 1 of 5 starts of RuCl2(CO)3* on the clean face didn't stay as they were. The lowest of those became RuCl(CO)3* + Cl*, 0.22 eV below the given state, which may be short-lived.", "On PET-MAD 61 of 112 starts of RuCl2(CO)3* on the clean face broke up, so it may split as it lands. Its state is only the lowest that stayed whole."]}, "run_times": ["a search for a fragment's layers with the learned potential PET-MAD (137 atoms): 3,325 s on 16 vCPUs (AMD EPYC).", "anneals by molecular dynamics, and relaxations with a learned potential, and not DFT (116 atoms): 103 s on one shared H100.", "relaxations with a learned potential, and not DFT, 2 runs (116 to 125 atoms): 1 s each on one shared H100.", "rev-vdW-DF2 relaxation of a slab in our DFT code, 9 runs (116 to 125 atoms): 72 to 705 s each on 16 vCPUs (AMD EPYC, Intel Xeon).", "rev-vdW-DF2 single point on a slab in our DFT code, with a search for lower electronic states, 6 runs (116 to 125 atoms): 48 to 2,972 s each on 16 vCPUs (AMD EPYC, Intel Xeon).", "a search for a fragment's poses with the learned potential PET-MAD (109 atoms): 1,861 s on 16 vCPUs (AMD EPYC).", "a search for a fragment's poses among spectators with the learned potential PET-MAD (125 atoms): 1,054 s on 16 vCPUs (AMD EPYC).", "r²SCAN+rVV10 single point on a slab in our DFT code, with a search for lower electronic states, 4 runs (116 to 125 atoms): 282 to 697 s each on 16 vCPUs (AMD EPYC, Intel Xeon).", "optB88-vdW single point on a slab in our DFT code, with a search for lower electronic states, 4 runs (116 to 125 atoms): 92 to 206 s each on 16 vCPUs (AMD EPYC, Intel Xeon).", "RPBE single point on a slab in our DFT code, with a search for lower electronic states, 4 runs (116 to 125 atoms): 77 to 212 s each on 16 vCPUs (AMD EPYC, Intel Xeon).", "a run of our DFT code that needed more memory (125 atoms): 1,302 s on 16 vCPUs (Intel Xeon).", "rev-vdW-DF2 single point on a slab in our DFT code, with a search for lower electronic states (125 atoms): 377 s on 32 vCPUs (AMD EPYC).", "rev-vdW-DF2 force constants of an adsorbate by finite differences in our DFT code, 2 runs (125 atoms): 805 to 1,191 s each on 16 vCPUs (AMD EPYC).", "rev-vdW-DF2 relaxation with a molecule's height held in our DFT code, with the learned potential PET-MAD choosing the steps, 2 runs (125 atoms): 434 to 686 s each on 16 vCPUs (AMD EPYC, Intel Xeon)."]}